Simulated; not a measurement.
{"formula": "Hf3NiCu2", "space_group": "Cmmm", "property": "optical response and colour of a metal", "method": {"name": "r²SCAN", "program": "dft", "known_error": "In our tests on 21 metals, its reflectance near 633 nm missed the measured one by 4 percentage points in the median, but by 19 to 28 in copper, TiN and AuAl₂, and in an earlier test by 38 in VN."}, "notes": ["The spectrum is that of independent particles, without local fields or spin–orbit coupling. The free electrons' damping isn't calculated, but taken as 0.1 eV. The transitions between bands are smeared by 0.1 eV, and their lifetimes, which would smooth peaks and dips, are left out.", "A reflectance is a flat surface's at normal incidence, and the colour is that of its mirror reflection in daylight. They and ε are means over polarisations. The film is free-standing and has that mean ε, and the sunlight is AM1.5G. The sphere is far smaller than the wavelength, and a value for a range is a mean over photon energy.", "r²SCAN puts the filled d bands of Cu too high, so any transitions from them begin too low, in a true metal by some tenths of an eV. These are the figures of the magnetic order that is given, and can change much with that order. The plasma energy and colour can be far off if the moments are false.", "The lowest plasmon is taken as the first energy at which ε₁ rises through zero with an ε₂ under 2, or under 5 if that zero is sharp. The strongest peak of energy loss can lie far higher. Over 8 eV ε₁ often grazes zero, so the plasmon can be many eV wide, and another zero could have counted. Its energy hasn't been tested against measurement."], "caution": "The crystal's structure or ground state is in some doubt; see the notes after the results.", "structure": {"cell": {"a": 4.544, "b": 13.638, "c": 3.17}, "sites": [["Hf", "2a", 0, 0, 0], ["Hf", "4i", 0, 0.3387, 0], ["Ni", "2c", 0.5, 0, 0.5], ["Cu", "4j", 0, 0.1756, 0.5]], "relaxed_in": "r²SCAN", "starting_structure": "a calculated one from the Alexandria database"}, "values": {"unscreened_plasma_energy_of_free_electrons_eV": 4.29, "least_unscreened_plasma_energy_over_polarisations_eV": 4.16, "polarisation_of_plasmon_and_onset": "none, as they are those of the mean ε", "lowest_plasmon_eV": 15.13, "interband_onset_eV": null, "reflectance_percent": {"450 nm": 44, "550 nm": 48, "633 nm": 51, "650 nm": 52}, "permittivity_at_633_nm": {"ε1": -2.2, "ε2": 14}, "interband_ε2": {"0.5 eV": 77, "0.75 eV": 42, "1 eV": 35, "1.25 eV": 22, "1.5 eV": 17, "2 eV": 14, "3 eV": 9.7, "5 eV": 10}, "plasmonic_quality_−ε1/ε2_at_633_nm": 0.16, "colour_CIELAB": {"L*": 75, "a*": 1, "b*": 5, "C*": 5}, "sunlight_absorbed_by_an_opaque_piece_percent": 42, "daylight_through_a_10_nm_film_percent": 33, "width_of_hyperbolic_range_eV": 0.0, "absorption_of_a_small_sphere_in_water_um2_per_um3": {"400 to 700 nm": 20, "700 to 1350 nm": 6.4}, "mean_interband_ε2_from_800_to_2500_nm": 35}, "ground_state": {"method": "r²SCAN", "program": "dft", "energy_above_hull_meV_per_atom": 98, "magnetic_order": "ferromagnetic", "kind_of_order_is_decided_in_this_method": false}, "notes_on_the_results": {"notes": ["The free electrons' plasma energy is 4.29 eV (4.3 along a, 4.2 along b and 4.4 along c). The mean ε₁ first rises through zero at 2.51 eV, but with an ε₂ of 12 that is too damped to count as a plasmon. The lowest zero that is sharp, or has little loss, is the plasmon at 15.13 eV.", "Up to 8 eV, the mean ε₂ of the transitions between bands has a local peak of 12 at 3.9 eV. It is already over 1 at 0.3 eV, the lowest energy that is looked at, so no onset is given. A clear window, in which it stays under 1 just above the plasmon, is looked for only where the plasmon lies under 5 eV.", "At 633 nm, depending on the polarisation, it reflects 52% along a, 53% along b and 49% along c, a contrast of 4 points.", "Between 0.5 and 5 eV, a small sphere of it in water absorbs with its most prominent peak at 3.14 eV, where its cross-section for each volume is 28 μm² per μm³ and ε is 1.1 + 8.5i for the polarisation that absorbs most. By 5 eV that cross-section has risen further, to 46. The sphere's plasmon needs ε₁ near −3.5 and a small ε₂.", "From 4.80 eV to 5.26 eV, ε₁ is negative for one polarisation and positive for another, and that is the widest of several such stretches. But to count as hyperbolic it has to be larger in size than ε₂ in both, and no such range is 0.05 eV wide. Within that stretch it comes nearest at 5.00 eV, where ε is 0.81 + 9.9i along a, 0.89 + 11i along b and −0.51 + 9.9i along c.", "The remaining notes are on the crystal's structure and ground state.", "The magnetic order is undecided, since the lowest states are too close to rank with confidence. DFT often gives a metal weak moments that the real one lacks, so this one's may not be real."]}, "run_times": {"this_property": ["r²SCAN single point with independent-particle optics (6 atoms, 864 k-points, 432-point k-mesh for the optics, 119 bands, k·p interpolation between the k-points, spin-polarised): 4.5 min on 4 vCPUs (Intel Xeon)."]}}